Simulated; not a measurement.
{"formula": "Fe3AlC", "space_group": "R-3m", "property": "altermagnetism and spin splitting", "method": {"name": "r²SCAN", "program": "dft", "known_error": "Its classing of a given order agreed with a second analysis for all 137 antiferromagnets in our tests, so it is as sure as the calculated order and structure."}, "notes": ["The remaining notes are on the crystal's structure and ground state.", "r²SCAN puts the magnetic metals Cr, Fe and Co too low in energy beside many of their compounds, so one that has been made can seem unstable, most of all where that element is among its competing phases.", "r²SCAN can give a metal moments that are too large, or that the real one lacks, and can choose the wrong order."], "structure": {"cell": {"a": 5.304, "c": 6.837}, "sites": [["Fe", "9d", 0.5, 0, 0.5], ["Al", "3b", 0, 0, 0.5], ["C", "3a", 0, 0, 0]], "relaxed_in": "r²SCAN", "starting_structure": "a calculated one from the Materials Project"}, "values": {"is_altermagnet": false, "largest_spin_moment_within_a_sphere_μB": 2.13}, "ground_state": {"method": "r²SCAN", "program": "dft", "energy_above_hull_meV_per_atom": 114, "magnetic_order": "antiferromagnetic"}, "notes_on_the_results": {"notes": ["In the calculated order, spins are parallel out to 2.65 Å, and opposed in all of the Fe–Fe pairs at 2.75 Å and in all at 3.82 Å. The real crystal's pattern can be another.", "It isn't an altermagnet, since a translation takes one spin's atoms to the other's, which makes the two spins' bands the same at every k-point. None of the orders that were searched is one.", "The remaining notes are on the crystal's structure and ground state.", "The crystal's relaxation began in space group Pm-3m with 5 atoms in the primitive cell, and didn't keep that symmetry."]}}